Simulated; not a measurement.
{"formula": "Ca4As2N", "space_group": "I4/mmm", "property": "relaxed structure and formation energy", "method": {"name": "r²SCAN", "program": "dft", "known_error": "On compounds other than oxides and halides in our tests, it missed measured formation enthalpies by 0.06 eV per atom and volumes by 1.6% on average. Its competing phases and elements may have used any of our builds. Put on one zero, their energies agreed within 0.13 meV per atom in nine of ten, but about one magnetic run in fifty ended in another state."}, "notes": ["A learned potential took the relaxation's first steps, and DFT finished it. No distortion of lower symmetry was looked for, except any that an order of spins or orbitals brings, so the crystal may be unstable against one.", "The hull is built from a list of measured and predicted phases of these elements, in the same method. Most of those were relaxed by a learned potential and then loosely by DFT, which in a few left the potential's cell as it was.", "The states at the Fermi level are averaged over about 0.1 eV.", "A label such as Ca1 counts that element's sites, in the structure's order.", "The formation energy is relative to fcc Ca, black As (not its usual form) and N₂ molecules.", "Our list of phases has no other structure of this formula, so none was compared."], "values": {"formation_energy_eV_per_atom": -1.235, "energy_above_hull_meV_per_atom": 59, "cohesive_energy_eV_per_atom": 3.93, "band_gap_eV": 0.0, "states_at_fermi_level_per_eV_per_atom": 0.43, "unenhanced_sommerfeld_coefficient_mJ_per_K2_per_mol_of_atoms": 1.02, "density_g_per_cm3": 3.3, "volume_Å3_per_atom": 23.28, "magnetic_order": "none", "dimensions_of_bonding": 3, "is_polar": false, "nearest_neighbours_Å": {"Ca–N": 2.32, "Ca–As": 2.98}, "neighbours": {"Ca1": "2 N at 2.32 Å (180° apart) and 4 As at 3.12 Å [CaN₂As₄ octahedron, angles 84 to 96°]", "Ca2": "1 N at 2.52 Å and 5 As (1 at 2.98 and 4 at 3.30 Å) [CaNAs₅ octahedron, uneven bonds, angles 83 to 97°]", "As": "9 Ca (1 at 2.98, 4 at 3.12 and 4 at 3.30 Å)", "N": "6 Ca (4 at 2.32 and 2 at 2.52 Å)"}, "shortest_distances_of_other_pairs_Å": {"Ca–Ca": 3.27}, "lowest_mixture_of_other_formulas": [{"formula": "Ca3AsN", "space_group": "Pnma", "share_of_atoms": 0.714, "formation_energy_eV_per_atom": -1.296, "structure_is_from": "the Materials Project"}, {"formula": "CaAs", "space_group": "P-62m", "share_of_atoms": 0.286, "formation_energy_eV_per_atom": -1.288, "structure_is_from": "the Materials Project"}], "energy_above_that_mixture_meV_per_atom": 59}, "structure": {"cell": {"a": 4.631, "c": 15.194}, "sites": [["Ca", "4c", 0, 0.5, 0], ["Ca", "4e", 0, 0, 0.1661], ["As", "4e", 0, 0, 0.3622], ["N", "2a", 0, 0, 0]], "relaxed_in": "r²SCAN", "before_relaxation": {"source": "a calculated one from the Alexandria database", "space_group": "I4/mmm", "cell": {"a": 4.666, "c": 15.246}, "sites": [["Ca", "4c", 0, 0.5, 0], ["Ca", "4e", 0, 0, 0.1661], ["As", "4e", 0, 0, 0.3622], ["N", "2a", 0, 0, 0]]}}, "notes_on_the_results": {"notes": ["Through its 4 As and 2 N, Ca1 shares faces with 8 Ca, edges with 2 Ca, and corners with 14 Ca (Ca–N/As–Ca 127 to 180°). Through its 5 As and 1 N, Ca2 shares faces with 4 Ca, edges with 8 Ca, and corners with 17 Ca (Ca–N/As–Ca 127 to 180°).", "No lower state came from starting with parallel or opposed spins."]}, "run_times": {"relaxation_and_ground_state": ["The learned potential PET-MAD, first guess at the structure, which DFT may not use (7 atoms): 10 s on 4 vCPUs (Intel Xeon).", "r²SCAN single point, 9 runs: from 6 s (7 atoms, 75 k-points, spin-polarised) to 23 s (14 atoms, 128 k-points, spin-polarised, light settings) on 4 vCPUs (AMD EPYC), summing to 1.9 min.", "r²SCAN single point, 2 runs (14 atoms, 128 k-points, spin-polarised, light settings): 8 to 11 s each on 16 vCPUs (AMD EPYC).", "r²SCAN relaxation (7 atoms, 243 k-points, 5 steps): 13 s on 4 vCPUs (AMD EPYC).", "r²SCAN single point with band energies (7 atoms, 288 k-points, bands at 128 k-points): 16 s on 4 vCPUs (AMD EPYC).", "Together these used 15 vCPU-minutes."]}}